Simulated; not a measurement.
{"formula": "Ni2ZrAl", "space_group": "Fm-3m", "property": "relaxed structure and ground state", "method": {"name": "r²SCAN+D3", "program": "dft", "in_general": "The crystal is relaxed with density functional theory in a plane-wave PAW code, using r²SCAN+D3, with spin. That is r²SCAN, a meta-GGA functional, with the D3(BJ) correction for dispersion forces. DFT starts from a learned potential's guess (PET-MAD or PET-OMat) where that lies near the starting structure, and from the starting structure too where the guess goes far. A few collinear magnetic orders are tried wherever a moment survives, and the relaxation keeps the starting symmetry unless such an order lowers it. All this is at 0 K, for perfectly ordered crystals, without zero-point energy, spin–orbit coupling or a Hubbard U. D3 adds an attraction between pairs of atoms, whose strength goes by their elements and their numbers of neighbours. It is used with Becke–Johnson damping and without its three-body term. D4 has one, but its pair terms differ too, since they depend on charges and have other fitted numbers. In the binding between layers, chains or molecules, that difference outweighed the triples in about half of 38 crystals that we compared. For some elements the pairs' strength can change abruptly with the number of neighbours, which put steps of up to 75 meV per atom in the energies of their measured crystals as we scaled the cells. Such steps turned up with Cr, Mn, Fe, Co, Ni, Ge, Mo, Tc, Ru, Pd, In, Sn, W, Re, Tl and Pb, though seldom with some of them."}, "notes": ["The dispersion term of r²SCAN+D3 can change abruptly with an atom's number of neighbours. As we scaled measured crystals' cells, this put steps of up to 15 meV per atom in the energies of some with Ni. We didn't check this crystal or its elements' references for such a step. One could make its cell and energy wrong."], "values": {"volume_Å3_per_atom": 13.86, "density_g_per_cm3": 7.06, "formation_energy_eV_per_atom": -0.617, "band_gap_eV": 0.0, "magnetic_order": "none"}, "structure": {"cell": {"a": 6.053}, "sites": [["Ni", "8c", 0.25, 0.25, 0.25], ["Zr", "4a", 0, 0, 0], ["Al", "4b", 0.5, 0.5, 0.5]], "relaxed_in": "r²SCAN+D3", "starting_structure": "a calculated one from the Materials Project", "before_relaxation": {"space_group": "Fm-3m", "cell": {"a": 6.08}, "sites": [["Ni", "8c", 0.25, 0.25, 0.25], ["Zr", "4a", 0, 0, 0], ["Al", "4b", 0.5, 0.5, 0.5]]}}, "notes_on_the_results": {"notes": ["Relaxed Ni₂ZrAl: space group Fm-3m, 4 atoms in the primitive cell, 13.86 Å³ per atom, 7.06 g/cm³", "Neighbours: Ni has 4 Al at 2.62 Å, 4 Zr at 2.62 Å and 6 Ni at 3.03 Å. Zr has 8 Ni at 2.62 Å and 6 Al at 3.03 Å. Al has 8 Ni at 2.62 Å and 6 Zr at 3.03 Å.", "Formation energy: −0.617 eV per atom, from ferromagnetic fcc Ni (space group Fm-3m), ω-Zr (space group P6/mmm; r²SCAN+D3 puts this form 16 meV per atom lower than hcp Zr) and fcc Al (space group Fm-3m).", "Magnetism: no moments. No lower state came from starting with parallel or opposed spins.", "Band gap (r²SCAN+D3): none, so it is a metal. The density of states at the Fermi level, averaged over about 0.1 eV, is 0.77 per eV per atom."]}, "run_times": {"this_calculation": ["r²SCAN+D3 single point, 10 runs: from 3 s (4 atoms, 8×8×8 k-mesh, light settings) to 12 s (8 atoms, 256 k-points, spin-polarised, light settings) on 4 vCPUs (AMD EPYC), summing to 67 s.", "r²SCAN+D3 relaxation, 2 runs (4 atoms): 5 s (9×9×9 k-mesh, 5 steps) and 12 s (16×16×16 k-mesh, 4 steps) on 4 vCPUs (AMD EPYC).", "r²SCAN+D3 single point with band energies (4 atoms, 9×9×9 k-mesh, bands at 132 k-points): 6 s on 4 vCPUs (AMD EPYC).", "s-dftd3, D3 dispersion energies at several volumes (4 atoms): 1 s on 4 vCPUs (AMD EPYC).", "Together these used 6.1 vCPU-minutes."]}}